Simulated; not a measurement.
{"formula": "Ti5MoIr6", "space_group": "Immm", "property": "electric field gradients and quadrupole couplings", "method": {"name": "r²SCAN", "program": "dft", "known_error": "These runs use's own PAW data, which differ from the ground state's."}, "notes": ["The gradients are for atoms at rest. Vzz is the tensor's principal value of largest size. A coupling is the size of eQVzz/h, for the isotope's tabulated quadrupole moment Q (Stone, IAEA, INDC(NDS)-0833, 2021). A site's number counts its element's sites in the structure's order.", "Spin–orbit coupling is left out, which can move the gradients at and beside Ir. In our tests it moved some heavy elements' by next to nothing, and Bi's in Bi₂Se₃ by over half."], "caution": "Some of these results are doubtful; see the notes after them.", "values": {"sites": {"Ti1": {"Vzz_1e21_V_per_m2": 2.03, "asymmetry": 0.93, "isotope": "49Ti", "quadrupole_coupling_size_MHz": 12.1, "highest_NQR_line_MHz": 2.36}, "Ti2": {"Vzz_1e21_V_per_m2": -1.43, "asymmetry": 0.65, "isotope": "49Ti", "quadrupole_coupling_size_MHz": 8.55, "highest_NQR_line_MHz": 1.75}, "Ti3": {"Vzz_1e21_V_per_m2": 1.41, "asymmetry": 0.3, "isotope": "49Ti", "quadrupole_coupling_size_MHz": 8.41, "highest_NQR_line_MHz": 1.78}, "Mo": {"Vzz_1e21_V_per_m2": 1.75, "asymmetry": 0.57, "isotope": "95Mo", "quadrupole_coupling_size_MHz": 0.928, "highest_NQR_line_MHz": 0.264}, "Ir1": {"Vzz_1e21_V_per_m2": 4.87, "asymmetry": 0.92, "Vzz_axis": "along c", "isotope": "191Ir", "quadrupole_coupling_size_MHz": 96.2, "highest_NQR_line_MHz": 54.4}, "Ir2": {"Vzz_1e21_V_per_m2": 11.9, "asymmetry": 0.51, "Vzz_axis": "at 23° to its shortest bond (to Ti)", "isotope": "191Ir", "quadrupole_coupling_size_MHz": 236, "highest_NQR_line_MHz": 123}}}, "structure": {"cell": {"a": 4.155, "b": 7.042, "c": 12.147}, "sites": [["Ti", "2a", 0, 0, 0], ["Ti", "4i", 0, 0, 0.3604], ["Ti", "4j", 0.5, 0, 0.1861], ["Mo", "2d", 0.5, 0, 0.5], ["Ir", "4h", 0, 0.2859, 0.5], ["Ir", "8l", 0, 0.2288, 0.1673]], "relaxed_in": "r²SCAN", "starting_structure": "a guess, made by putting other elements into another crystal's structure, and relaxing or resizing it with learned potentials"}, "ground_state": {"method": "r²SCAN", "program": "dft", "energy_above_hull_meV_per_atom": 0, "magnetic_order": "none"}, "notes_on_the_results": {"notes": ["By Löwdin's projections in the DFT code, Ir1's d orbitals hold 7.95 electrons, and dxy + dx²−y² − (dxz + dyz)/2 − dz² is −0.01, with z along the axis of Vzz; Ir2's d orbitals hold 7.98 electrons, and dxy + dx²−y² − (dxz + dyz)/2 − dz² is −0.01, with z along the axis of Vzz. These counts move charge from anions to cations, so they compare only between sites with like neighbours, and to about 0.03 electron. A positive imbalance makes Vzz more positive, but uneven p orbitals, which aren't counted, often outweigh it.", "The gradient at Ir1 and Ir2 is less sure than the known error says.", "At Ti1, Ti2, Ti3 and Mo, a coarser mesh of k-points may change the gradient by up to a quarter, or by 0.04 × 10²¹ V/m² where it is small.", "Where the asymmetry is near 1, Vzz's sign and axis say little."]}, "run_times": {"this_property": ["r²SCAN single point with electric field gradients (12 atoms, 1,080 k-points): 2.7 min on 4 vCPUs (Intel Xeon).", "r²SCAN single point with electric field gradients on a coarser k-mesh as a check (12 atoms, 480 k-points): 35 s on 4 vCPUs (Intel Xeon).", "r²SCAN single point (12 atoms, 480 k-points): 57 s on 4 vCPUs (AMD EPYC).", "Together these used 17 vCPU-minutes."]}}